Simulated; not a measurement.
{"formula": "BaPd4Ag8", "space_group": "I4/mmm", "property": "electric field gradients and quadrupole couplings", "method": {"name": "r²SCAN", "program": "our DFT code", "known_error": "In our tests on 74 crystals, 83 quadrupole couplings of various elements lay typically 10% from the measured ones, and within 25% four times in five, though small ones can be far off."}, "notes": ["The gradients are for atoms at rest. Vzz is the tensor's principal value of largest size. A coupling is the size of eQVzz/h, for the isotope's tabulated quadrupole moment Q (Stone, IAEA, INDC(NDS)-0833, 2021). A site's number counts its element's sites in the structure's order.", "The gradient at Pd is what is left of large parts that cancel. In our repeats of gradients over 0.3 × 10²¹ V/m² that passed our other checks, our DFT code's and VASP's sizes differed by over a quarter at 3 of 36 sites of Pd and 12 of 55 of Pt."], "caution": "Some of these results are doubtful; see the notes after them.", "values": {"sites": {"Ba": {"Vzz_1e21_V_per_m2": 1.43, "asymmetry": 0.0, "Vzz_axis": "along c", "isotope": "137Ba", "quadrupole_coupling_size_MHz": 8.14, "highest_NQR_line_MHz": 4.07}, "Pd": {"Vzz_1e21_V_per_m2": -6.18, "asymmetry": 0.99, "isotope": "105Pd", "quadrupole_coupling_size_MHz": 98.7, "highest_NQR_line_MHz": 26.1}, "Ag1": {"Vzz_1e21_V_per_m2": 7.29, "asymmetry": 0.85}, "Ag2": {"Vzz_1e21_V_per_m2": -9.85, "asymmetry": 0.29}}}, "structure": {"cell": {"a": 9.417, "c": 5.487}, "sites": [["Ba", "2a", 0, 0, 0], ["Pd", "8f", 0.25, 0.25, 0.25], ["Ag", "8i", 0.3514, 0, 0], ["Ag", "8j", 0.2709, 0.5, 0]], "relaxed_in": "r²SCAN", "starting_structure": "a calculated one from the Alexandria database"}, "ground_state": {"method": "r²SCAN", "program": "our DFT code", "energy_above_hull_meV_per_atom": 21, "magnetic_order": "none"}, "notes_on_the_results": {"notes": ["At Pd, Ag1 and Ag2, a coarser mesh of k-points may change the gradient by up to a quarter, or by 0.04 × 10²¹ V/m² where it is small.", "Where the asymmetry is near 1, Vzz's sign and axis say little."]}, "run_times": {"this_property": ["Our DFT code, r²SCAN single point with electric field gradients (13 atoms, 768 k-points): 21 s on 16 vCPUs (AMD EPYC).", "Our DFT code, r²SCAN single point with electric field gradients (13 atoms, 360 k-points): 37 s on 4 vCPUs (AMD EPYC).", "Together these used 8.1 vCPU-minutes."]}}